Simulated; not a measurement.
{"formula": "MgBi2", "space_group": "C2/m", "property": "relaxed structure and formation energy", "method": {"name": "r²SCAN+rVV10", "program": "our DFT code", "known_error": "On compounds with a large volume per atom in our tests, it missed measured formation enthalpies by 0.06 eV per atom and volumes by 1.7% on average. Its competing phases and elements may have used one too. Put on one zero, their energies agreed within 0.13 meV per atom in nine of ten, but about one magnetic run in fifty ended in another state."}, "notes": ["DFT took every step of the relaxation. No distortion of lower symmetry was looked for, except any that an order of spins or orbitals brings, so the crystal may be unstable against one.", "The values with spin–orbit coupling rest on a further run, with no atom moved. All the others leave it out. In our tests on six compounds, our DFT code and VASP differed by 0.01 eV per atom on average in the coupling's effect on the formation energy.", "The hull is built from a list of measured and predicted phases of these elements, in the same method. Most of those were relaxed by a learned potential and then loosely by DFT, which in a few left the potential's cell as it was.", "Without spin–orbit coupling, which lowers free atoms of Tl, Pb, Bi and Po, the cohesive energy is too high.", "The states at the Fermi level are averaged over about 0.1 eV.", "A label such as Bi1 counts that element's sites, in the structure's order.", "The formation energy is relative to hcp Mg and rhombohedral Bi."], "structure": {"cell": {"a": 11.635, "b": 3.388, "c": 9.862, "beta": 117.92}, "sites": [["Mg", "4i", 0.2116, 0, 0.1293], ["Bi", "4i", 0.1503, 0, 0.5685], ["Bi", "4i", 0.4819, 0, 0.154]], "relaxed_in": "r²SCAN+rVV10", "before_relaxation": {"source": "a calculated one from the Materials Project", "space_group": "C2/m", "cell": {"a": 11.463, "b": 3.507, "c": 9.692, "beta": 115.37}, "sites": [["Mg", "4i", 0.1899, 0, 0.1263], ["Bi", "4i", 0.1563, 0, 0.5711], ["Bi", "4i", 0.4709, 0, 0.1652]]}}, "values": {"formation_energy_eV_per_atom": -0.047, "energy_above_hull_meV_per_atom": 125, "cohesive_energy_eV_per_atom": 2.35, "band_gap_eV": 0.0, "states_at_fermi_level_per_eV_per_atom": 0.4, "unenhanced_sommerfeld_coefficient_mJ_per_K2_per_mol_of_atoms": 0.95, "density_g_per_cm3": 8.55, "volume_Å3_per_atom": 28.63, "magnetic_order": "none", "formation_energy_with_spin_orbit_eV_per_atom": -0.033, "band_gap_with_spin_orbit_eV": 0.0, "states_at_fermi_level_with_spin_orbit_per_eV_per_atom": 0.46, "dimensions_of_bonding": 3, "is_polar": false, "nearest_neighbours_Å": {"Mg–Bi": 3.04, "Bi–Bi": 3.1}, "neighbours": {"Mg": "7 Bi (1 at 3.04, 4 at 3.14 and 2 at 3.27 Å) and 4 Mg (2 at 3.39 and 2 at 3.51 Å)", "Bi1": "5 Bi (1 at 3.10, 2 at 3.39 and 2 at 3.61 Å) and 2 Mg at 3.14 Å", "Bi2": "5 Mg (1 at 3.04, 2 at 3.14 and 2 at 3.27 Å) and 3 Bi (1 at 3.26 and 2 at 3.39 Å)"}, "lowest_mixture_of_other_formulas": [{"formula": "Mg3Bi2", "space_group": "P-3m1", "share_of_atoms": 0.556, "formation_energy_eV_per_atom": -0.31, "structure_is_from": "the Materials Project"}, {"formula": "Bi", "share_of_atoms": 0.444}], "energy_above_that_mixture_meV_per_atom": 125}, "notes_on_the_results": {"notes": ["Another structure of this formula, one from the Materials Project in space group C2/m too but with its atoms arranged differently, lies 14 meV per atom below the crystal. That structure has a formation energy of −0.062 eV per atom and 29.0 Å³ per atom, and is listed with 6 atoms in its primitive cell. On its own mesh of k-points, that structure's gap is zero in r²SCAN+rVV10.", "No moments survive from a start with parallel spins."]}, "run_times": {"relaxation_and_ground_state": ["The learned potential PET-MAD, first guess at the structure, which DFT may not use (6 atoms): 17 s on 4 vCPUs (Intel Xeon).", "Our DFT code, r²SCAN+rVV10 single point, 6 runs (6 atoms): from 4 s (225 k-points, light settings) to 11 s (540 k-points) on 4 vCPUs, summing to 43 s.", "Our DFT code, r²SCAN+rVV10 single point, 2 runs (6 atoms, spin-polarised, light settings): 6 s (225 k-points) and 6 s (200 k-points) on 16 vCPUs.", "Our DFT code, r²SCAN+rVV10 relaxation, 4 runs (6 atoms): from 9 s (108 k-points, 4 steps) to 27 s (240 k-points, 10 steps) on 4 vCPUs, summing to 78 s.", "Our DFT code, r²SCAN+rVV10 relaxation (6 atoms, 540 k-points, 6 steps): 14 s on 16 vCPUs (AMD EPYC).", "Our DFT code, r²SCAN+rVV10 single point with band energies (6 atoms, 288 k-points, bands at 346 k-points): 17 s on 16 vCPUs (AMD EPYC).", "Our DFT code, r²SCAN+rVV10 single point with density of states (6 atoms, 108 k-points, 864-point k-mesh for the density of states): 11 s on 4 vCPUs (AMD EPYC 9R45).", "Our DFT code, r²SCAN+rVV10+SOC single point with density of states (6 atoms, 108 k-points, 864-point k-mesh for the density of states): 39 s on 16 vCPUs (AMD EPYC).", "Together these used 32 vCPU-minutes."]}}